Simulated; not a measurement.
{"formula": "Ca2AgSi", "space_group": "R3m", "property": "one free layer's structure and bands, and the energy to peel it off the crystal", "method": {"name": "r²SCAN+rVV10", "program": "dft", "known_error": "Layers with moments or a Hubbard U are all but untested against measurement, and in our tests of r²SCAN+rVV10 on others its exfoliation energies lay within the wide scatter of measurements for three crystals and 35% under the one measurement for a fourth, and of gapless layers only graphene has been compared, whose work function it put 0.3 eV too low."}, "notes": ["The layer's values leave out spin–orbit coupling.", "The free layer keeps the order of spins that it has within the crystal, and no other was tried.", "r²SCAN can give a metal moments that the real one lacks, so the layer's may be false, and so may the bands that it has with them.", "The layer was relaxed with about 14 Å of vacuum between its images, keeping its symmetry, and wasn't tested for distortions or unstable vibrations. Its cell is converged to about 0.3% by its stress, with any steps made between relaxations in fixed cells.", "The space group and the ground state are the bulk crystal's, as are the sizes of the errors in the later notes, though their warnings about the method hold for the layer too."], "caution": "Some of these results are doubtful; see the notes after them.", "values": {"exfoliation_energy_meV_per_Å2": 50.1, "exfoliation_energy_meV_per_atom": 206, "layer_band_gap_eV": 0.0, "layer_states_at_fermi_level_per_eV_per_atom": 0.58, "layer_work_function_eV": 2.82, "layer_magnetic_order": "ferromagnetic", "layer_net_moment_μB_per_formula_unit": 0.45, "layer_thickness_between_outermost_nuclei_Å": 3.54, "layer_strain_when_freed_percent": 1.2, "layer_spacing_in_the_crystal_Å": 7.19, "shortest_contact_between_layers_Å": 4.29}, "structure": {"free_layer": {"layer_group_in_its_standard_setting": "p-6m2", "cell": {"a": 4.408, "b": 4.408, "gamma": 120.0}, "columns": ["element", "x", "y", "height_Å"], "atoms": [["Ca", 0.0, 0.0, -1.768], ["Ca", 0.0, 0.0, 1.768], ["Ag", 0.3333, 0.6667, 0.0], ["Si", 0.6667, 0.3333, 0.0]], "relaxed_in": "r²SCAN+rVV10"}, "bulk_crystal": {"cell": {"a": 4.355, "c": 21.579}, "sites": [["Ca", "3a", 0, 0, 0], ["Ca", "3a", 0, 0, 0.1725], ["Ag", "3a", 0, 0, 0.4188], ["Si", "3a", 0, 0, 0.7551]], "relaxed_in": "r²SCAN+rVV10", "starting_structure": "a guess, made by putting other elements into a known structure and scaling its cell"}}, "ground_state": {"method": "r²SCAN+rVV10", "program": "dft", "energy_above_hull_meV_per_atom": 158, "magnetic_order": "ferromagnetic", "kind_of_order_is_decided_in_this_method": false}, "notes_on_the_results": {"notes": ["Those differ slightly, which adds to the error of any difference between the runs, and can by itself fail a check.", "The shortest contact between the crystal's layers is Ca–Ca, which may be partly a chemical bond, unlike those in the van der Waals crystals of our tests.", "The remaining notes are on the crystal's structure and ground state.", "Another structure of this formula, one built by analogy with a form of Ca₂AgSn, in space group Fm-3m, lies 85 meV per atom below the crystal.", "The magnetic order is undecided, since a rougher run with opposed spins, which are slight within the atomic spheres, ended near or below parallel spins and wasn't followed up. DFT often gives a metal weak moments that the real one lacks, so this one's may not be real."]}, "run_times": {"this_property": ["r²SCAN+rVV10 single point, 4 runs (4 atoms, 1,690 k-points, spin-polarised): 38 to 78 s each on 16 vCPUs (AMD EPYC), summing to 3.4 min.", "r²SCAN+rVV10 single point, 2 runs (4 atoms, 169 k-points, spin-polarised, cell with vacuum): 59 to 81 s each on 4 vCPUs (AMD EPYC).", "r²SCAN+rVV10 relaxation in a fixed cell, 3 runs (4 atoms, 169 k-points, spin-polarised, cell with vacuum): from 59 s (3 steps) to 1.9 min (6 steps) on 16 vCPUs (AMD EPYC), summing to 4.3 min.", "r²SCAN+rVV10 single point with band energies (4 atoms, 169 k-points, bands at 90 k-points, spin-polarised, cell with vacuum): 31 s on 16 vCPUs (AMD EPYC).", "Together these used 2.3 vCPU-hours."]}}